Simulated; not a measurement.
{"formula": "BaAg8Al4", "space_group": "I4/mmm", "property": "orbital make-up of the electronic states", "method": {"name": "r²SCAN, with Löwdin's projections of the states", "program": "our DFT code", "known_error": "In our tests on 61 crystals, our DFT code and VASP agreed within 0.05 eV on a centre and 1 point on a share nine times in ten, but another choice of orbitals often changes a share by 10 to 60% of itself, and typically moves a centre by 0.1 eV, or by 0.3 for an early metal's d and 0.7 for a metal's p."}, "notes": ["Our DFT code projects the states on free atoms' orbitals, made orthogonal by Löwdin's method, and our own script averages over energy, so counts and shares are approximate.", "A shell's centre is the mean energy of the middle 80% of its filled states, over all its element's atoms, and its marks are the means around their 10% and 90% points. Its count includes its share of the bonds, so a formally empty shell has one too.", "Energies are from the Fermi level, and states are counted down to −12 eV, or −17 for Ba 5p and Al 3p. A shell may have gaps between its marks, so its centre is a mean and needn't be a level. Weight in a distant band can pull a mark far out, and the centre too.", "Densities of states are of both spins, and are converged to about 5%, except beside narrow peaks and in dips. Those at the Fermi level are averaged over about 0.1 eV, so beside a steep edge they take in its tail.", "The rest of the states lies in shells that aren't named, such as most elements' outer s, or in no orbital, as between the atoms. Most metals' empty p shells aren't projected on, so their neighbours' counts and shares take in part of that weight.", "The empty d shell of Ba is projected on for the shares, and not for the counts.", "The d shell of Ba is wide enough to take in part of the neighbours' states, so its weight at the Fermi level can be too high.", "These states are calculated without spin–orbit coupling, which would split Ba 5p."], "structure": {"cell": {"a": 9.541, "c": 5.369}, "sites": [["Ba", "2a", 0, 0, 0], ["Ag", "8i", 0.3489, 0, 0], ["Ag", "8j", 0.2727, 0.5, 0], ["Al", "8f", 0.25, 0.25, 0.25]], "relaxed_in": "r²SCAN", "starting_structure": "a calculated one from the Alexandria database"}, "values": {"filled_shells": {"Ba 5p": {"electrons_per_atom": 6.0, "centre_eV": -13.28, "lower_mark_eV": -13.3, "upper_mark_eV": -11.7}, "Ag 4d": {"electrons_per_atom": 9.8, "centre_eV": -5.18, "lower_mark_eV": -6.2, "upper_mark_eV": -4.1}, "Al 3p": {"electrons_per_atom": 2.8, "centre_eV": -3.22, "lower_mark_eV": -7.0, "upper_mark_eV": -0.5}}, "states_at_the_fermi_level_per_eV_per_atom": 0.33, "mean_states_per_eV_per_atom_in_ranges_from_the_fermi_level": {"−1.5 to 0 eV": 0.35, "−0.3 to 0 eV": 0.35, "0 to 0.3 eV": 0.34, "0 to 1.5 eV": 0.28}, "shares_at_the_fermi_level_percent": {"Al 3p": 37, "Ba 5d": 17, "Ag 4d": 9, "the rest": 37}, "states_at_the_fermi_level_per_eV_per_atom_of_its_element": {"Ba 5d": 0.71, "Ag 4d": 0.05, "Al 3p": 0.39}}, "ground_state": {"method": "r²SCAN", "program": "our DFT code", "energy_above_hull_meV_per_atom": 33, "magnetic_order": "none"}, "notes_on_the_results": {"notes": ["Within 1.5 eV of the Fermi level the density of states, per eV and atom and averaged over about 0.1 eV, is highest (0.40) at −1.05 eV. Within 1.5 eV of the Fermi level it is lowest (0.18) at +1.10 eV."]}, "run_times": {"this_property": ["Our DFT code, r²SCAN single point with density of states, 2 runs (13 atoms, 8×8×8 k-mesh, 14×14×14 k-mesh for the density of states): 36 to 38 s each on 16 vCPUs (AMD EPYC).", "Of these, the runs added for the analysis of the shells (methods run: r²SCAN) used 9.6 vCPU-minutes.", "Of these, the runs added for the analysis of the Fermi level (methods run: r²SCAN) used 10 vCPU-minutes.", "A calculation may also rest on runs that weren't added for it."]}}